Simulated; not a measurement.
{"formula": "Sc4GeTe4", "space_group": "C2/m", "property": "Bader charges", "method": {"name": "r²SCAN+rVV10, with Bader's analysis of the density", "program": "our DFT code", "known_error": "In our tests on over 100 crystals, our DFT code's and VASP's mean charges of an element differed by 0.01 e in the median, and by about 0.3 e at most, in perchlorates, where our DFT code's match a calculation with all the electrons."}, "notes": ["Sites are numbered by element in the order of the structure's list, and are given only where an element's atoms differ by 0.05 e or more.", "A Bader charge is not an oxidation state: in a salt it's usually smaller, and in an alloy it also counts how the atoms share the space.", "Our own script averages the atoms' charges, and gives any maximum of the density on a bond between two like atoms of a non-metal or metalloid to those atoms.", "Electrons between the atoms, as in an electride, count as an atom's unless the density has a maximum there.", "The values leave out spin–orbit coupling."], "values": {"mean_charges_e": {"Sc": 1.64, "Ge": -1.9, "Te": -1.17}, "charges_of_unlike_sites_e": {"Te1": -1.21, "Te2": -1.12}, "mean_basin_volumes_Å3": {"Sc": 11.8, "Ge": 32.8, "Te": 39.7}}, "structure": {"cell": {"a": 13.596, "b": 4.059, "c": 10.013, "beta": 120.19}, "sites": [["Sc", "4i", 0.1911, 0, 0.2891], ["Sc", "4i", 0.4105, 0, 0.0923], ["Ge", "2a", 0, 0, 0], ["Te", "4i", 0.1949, 0, 0.799], ["Te", "4i", 0.3987, 0, 0.5968]], "relaxed_in": "r²SCAN+rVV10", "starting_structure": "a calculated one from the Alexandria database"}, "ground_state": {"method": "r²SCAN+rVV10", "program": "our DFT code", "energy_above_hull_meV_per_atom": 3, "magnetic_order": "none"}, "notes_on_the_results": {"notes": ["The remaining notes are on the crystal's structure and ground state.", "Spin–orbit coupling takes the ground state's density of states at the Fermi level from 0.09 to 0.12 per eV per atom."]}, "run_times": {"this_property": ["Our DFT code, r²SCAN+rVV10 single point with Bader charges (9 atoms, 400 k-points): 16 s on 16 vCPUs (AMD EPYC)."]}}